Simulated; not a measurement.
{"formula": "SrPd2Sn4", "space_group": "Pnma", "property": "Bader charges", "method": {"name": "r²SCAN, with Bader's analysis of the density", "program": "our DFT code", "known_error": "In our tests on over 100 crystals, our DFT code's and VASP's mean charges of an element differed by 0.01 e in the median, and by about 0.3 e at most, in perchlorates, where our DFT code's match a calculation with all the electrons."}, "notes": ["Sites are numbered by element in the order of the structure's list, and are given only where an element's atoms differ by 0.05 e or more.", "A Bader charge is not an oxidation state: in a salt it's usually smaller, and in an alloy it also counts how the atoms share the space.", "Our own script averages the atoms' charges, and gives any maximum of the density on a bond between two like atoms of a non-metal or metalloid to those atoms.", "Electrons between the atoms, as in an electride, count as an atom's unless the density has a maximum there.", "The values leave out spin–orbit coupling."], "structure": {"cell": {"a": 18.909, "b": 4.618, "c": 7.442}, "sites": [["Sr", "4c", 0.1431, 0.25, 0.0192], ["Pd", "4c", 0.2122, 0.25, 0.5372], ["Pd", "4c", 0.4663, 0.25, 0.746], ["Sn", "4c", 0.065, 0.25, 0.4789], ["Sn", "4c", 0.3053, 0.25, 0.2353], ["Sn", "4c", 0.3186, 0.25, 0.8265], ["Sn", "4c", 0.4678, 0.25, 0.3658]], "relaxed_in": "r²SCAN", "starting_structure": "a calculated one from the Alexandria database"}, "values": {"mean_charges_e": {"Sr": 1.34, "Pd": -0.85, "Sn": 0.09}, "charges_of_unlike_sites_e": {"Sn1": 0.36, "Sn2": -0.05, "Sn3": 0.06, "Sn4": 0.0}, "mean_basin_volumes_Å3": {"Sr": 18.6, "Pd": 22.3, "Sn": 24.8}}, "ground_state": {"method": "r²SCAN", "program": "our DFT code", "energy_above_hull_meV_per_atom": 25, "magnetic_order": "none"}, "run_times": {"this_property": ["Our DFT code, r²SCAN single point with Bader charges (28 atoms, 140 k-points): 48 s on 16 vCPUs (Intel Xeon)."]}}